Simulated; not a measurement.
{"step": "Rh(CH2CHCHCH2)(Cp)* + H* → Rh(CH2CHCHCH2)* + CpH*", "abbreviations": {"CpH": "cyclopentadiene, C5H6", "Cp": "cyclopentadienyl, C5H5"}, "face": "Rh(111)", "about": "Part of a network of reactions for the thermal atomic layer deposition of Rh on itself. The slab was cut from the crystal at rev-vdW-DF2's lattice (a = 3.811 Å), and is 6.6 Å thick, with its lowest 50% of atoms held. In rev-vdW-DF2's tests of this slab with Cl, CO and an adatom, a finer k-mesh than the energies' moved an energy of adsorption by up to 0.01 eV (0.6%), a wider cell (where the site was the same) by 0.04 eV (2.1%), and more held layers by 0.06 eV (3.0%), where the percentages are of those energies' mean size. The clean slab has no moment in rev-vdW-DF2, but r²SCAN+rVV10 has a magnetic state that is 3 meV an atom lower, which isn't used.", "method": "Plane-wave PAW DFT in our DFT code. rev-vdW-DF2 made the structures and vibrations, from starts that learned potentials proposed, and r²SCAN+rVV10, optB88-vdW and RPBE are single points on those structures. optB88-vdW is close kin to rev-vdW-DF2, so their agreement shows little, and RPBE has no dispersion, so it binds large fragments too weakly. A star marks what is adsorbed. Each fragment is alone in its cell on a clean face, where a film that grows is crowded and rough. Energies are electronic, with no zero-point energy unless they say so. The slab is Rh100, with its lowest 50 atoms held, in a cell of 1.57 nm² by 25 Å, with a dipole correction. Its k-mesh is 2×2 shifted for structures and 3×3 for energies, which are extrapolated from a Gaussian smearing of 0.2 eV. Each energy had a search for lower electronic states. rev-vdW-DF2's also tested for a magnet, and the other methods have spin only where it found one. Wavenumbers are with the slab held still, so by the reduced mass the stretch of a bond to one of its atoms is too low, by up to about half where that atom is much the lighter. Reactants and products are each at their lowest found, and apart, from runs that aren't among those timed here. For a metal complex that any cycle doses, a whole silane, H2, O2, O3 and N2O, that is only among the forms in which it lands from the gas. Atoms count as bonded within 1.22 times the sum of their covalent radii plus 0.1 Å, and hollows of different stacking aren't told apart.", "search": "The learned potential PET-MAD began 64 scans, and refined the lowest. Another learned potential climbed from 32 copies of the lowest tops. DFT tried 3 of the lowest paths, and a lower one may exist. Moves between sites and conformers are taken to be faster than the step. One calculator jumped between all these structures, which is the likely cause of any warning on its trajectory's energy.", "known_errors": ["Against 15 barriers of small molecules on Ru, Rh, Ir and NiAl, derived from measurements (three are those of functionals that match molecular beams, one of them RPBE), the mean absolute error was 0.41 eV (46% of the mean size) in rev-vdW-DF2, 0.50 (55%) in r²SCAN+rVV10, 0.35 (39%) in optB88-vdW and 0.16 (18%) in RPBE. On average rev-vdW-DF2 put the 7 from the gas 0.56 eV (77%) too low, the 5 splittings on the surface 0.29 eV (31%) too low and the 3 recombinations 0.28 eV (22%) too high. In rev-vdW-DF2, 29 differences between them of over 0.2 eV (0.87 on average) were 58% off, and 86% had the right sign. So rev-vdW-DF2 missed our pass mark (0.2 eV and 25%, with differences under 50% off and 85% right in sign). RPBE met it. Trends between faces are barely tested. No measured case had a halogen, a precursor or a large ligand, or was on Mo or a silicide.", "In all 26 whole reactions that were checked against tabulated enthalpies (of metal halides, carbonyls and RuO₄), all four methods put the way from the gaseous precursor to the film too far uphill, by a mean 1.6 to 1.9 eV a molecule (47% to 57% of the mean size). Their spread doesn't show this error, and how it's shared among the steps is unknown.", "A random 162 steps were searched again on PET-MAD alone, about three times as hard and from another seed. In rev-vdW-DF2 its top was over 0.1 eV lower (about 14% of a typical barrier) in 24, and that much higher in 11. Only 10 of the lower ones were converged saddles that lead to the products, and those were at most 0.5 eV lower.", "As a test of the program alone, VASP made r²SCAN+rVV10 single points on the same structures for 1099 steps of smaller fragments without spin. Its barriers differed from our DFT code's by a mean 0.004 eV (0.6% of their mean size), and by at most 0.03."], "outcome": "The top is a saddle that was converged on DFT's forces, with a negative curvature along its mode. DFT relaxations from its two sides gave the structures before and after it. Those could stop at 0.05 eV/Å, so either may be a shelf and no true minimum. It's the highest point of a path of several stages, not all of which DFT followed.", "top_above_the_reactants_eV": {"r²SCAN+rVV10": 1.68, "optB88-vdW": 1.42, "RPBE": 1.46}, "reaction_energy_eV": {"rev-vdW-DF2": 0.04, "r²SCAN+rVV10": 0.03, "optB88-vdW": -0.05, "RPBE": 0.03, "range": "0.09 eV, of values near zero (0.09 eV without RPBE)", "signs": "differ"}, "rates": {"about": "By transition-state theory, at kT/h over the highest in free energy of the top and the two sides, with no tunnelling, diffusion or count of equivalent paths. Where two fragments meet, a constant is per site, and is to be multiplied by both coverages. The adsorbate's atoms vibrate harmonically on a rigid slab, with imaginary modes and those under 50 cm⁻¹ raised to that, which understates the entropy of what is loosely bound.", "°C": [200, 300, 400], "forward": {"rev-vdW-DF2_zero_point_change_to_the_top_eV": 0.0, "rev-vdW-DF2_prefactor_over_the_top_at_300_°C_per_s": "2.8e+12", "log10_rate_constant_per_s": {"rev-vdW-DF2": [-3.3, -0.5, 1.4], "r²SCAN+rVV10": [-5.4, -2.3, -0.1], "optB88-vdW": [-2.7, 0.0, 1.9], "RPBE": [-3.0, -0.3, 1.6], "range": [2.7, 2.3, 2.0], "range_without_RPBE": [2.7, 2.3, 2.0]}}, "backward": {"rev-vdW-DF2_zero_point_change_to_the_top_eV": -0.12, "rev-vdW-DF2_prefactor_over_the_top_at_300_°C_per_s": "4.2e+12", "log10_rate_constant_per_s": {"rev-vdW-DF2": [-1.4, 1.0, 2.8], "r²SCAN+rVV10": [-3.6, -0.7, 1.3], "optB88-vdW": [-1.7, 0.8, 2.6], "RPBE": [-1.3, 1.1, 2.9], "range": [2.3, 1.8, 1.6], "range_without_RPBE": [2.2, 1.7, 1.5]}}}, "in_rev-vdW-DF2": {"apart": {"Rh(CH2CHCHCH2)(Cp)*": "Rh to 3 Rh; C to 1 Rh (×5)", "H*": "H to 3 Rh", "Rh(CH2CHCHCH2)*": "Rh to 3 Rh; C to 1 Rh (×2)", "CpH*": "C to 1 Rh (×4)"}, "along_the_path": {"before": {"eV_against_the_top_on_the_structures_mesh": -1.14, "parting_Rh1–C16_Å": 2.17, "forming_C14–H22_Å": 2.88, "bonded": "Rh to 3 Rh; C to 1 Rh (×4); H to 1 Rh"}, "top": {"eV_against_the_top_on_the_structures_mesh": 0.0, "parting_Rh1–C16_Å": 2.11, "forming_C14–H22_Å": 1.35, "bonded": "Rh to 3 Rh; C to 1 Rh (×3)"}, "after": {"eV_against_the_top_on_the_structures_mesh": -0.7, "parting_Rh1–C16_Å": 2.15, "forming_C14–H22_Å": 1.1, "bonded": "Rh to 3 Rh; C to 1 Rh (×3)"}}, "at_the_top": {"bonds_to_the_slab_Å": {"Rh1–Rh(s)": [2.69, 2.69, 2.79], "C12–Rh(s)": [2.11], "C18–Rh(s)": [2.23], "C20–Rh(s)": [2.1]}, "own_bonds_Å": {"Rh1–C2": 2.22, "Rh1–C5": 2.2, "C2–C5": 1.41, "Rh1–C7": 2.18, "C5–C7": 1.44, "Rh1–C9": 2.21, "C7–C9": 1.42, "Rh1–C14": 2.37, "C12–C14": 1.52, "Rh1–C16": 2.11, "C14–C16": 1.47, "C16–C18": 1.47, "C12–C20": 1.5, "Rh1–H22": 1.8, "C14–H22": 1.35}, "bader_charge_e": 0.18, "bader_charges_e": {"Rh1": 0.37, "C2": -0.09, "C5": -0.06, "C7": -0.08, "C9": -0.09, "C12": -0.09, "C14": -0.06, "C16": -0.07, "C18": -0.08, "C20": -0.1}, "work_function_eV": {"clean": 5.42, "with_it": 4.23}, "d_band_centre_of_the_bonded_atoms_when_clean_eV": -1.77, "largest_move_of_a_slab_atom_Å": 0.35, "wavenumbers_cm-1": "506i 45 65 78 105 122 134 153 162 239 284 295 301 325 357 399 426 465 501 597 611 718 730 734 750 758 827 835 857 879 884 897 902 907 932 936 951 961 1001 1027 1028 1040 1115 1169 1185 1203 1207 1225 1273 1308 1356 1404 1450 1462 1472 2890 2954 2996 3025 3025 3026 3030 3043 3056 3109 3111", "structure_Å": "Rh1 0.00 0.00 2.28; C2 -0.50 -1.27 4.04; H3 -1.50 -1.69 4.07; H4 -0.22 -0.65 4.89; C5 0.48 -1.92 3.25; H6 0.27 -2.86 2.73; C7 1.69 -1.21 2.95; H8 2.40 -1.64 2.24; C9 1.87 0.10 3.45; H10 2.69 0.70 3.04; H11 1.56 0.37 4.46; C12 -2.52 2.44 2.13; H13 -3.52 2.68 2.50; C14 -1.83 1.35 2.93; H15 -2.41 0.87 3.73; C16 -0.47 1.83 3.23; H17 -0.05 1.81 4.24; C18 -0.21 2.97 2.34; H19 0.63 3.63 2.56; C20 -1.53 3.57 2.01; H21 -1.79 4.54 2.47; H22 -1.75 0.33 2.05; Rh(s) -1.42 -0.34 0.02; Rh(s) 0.04 2.01 0.34; Rh(s) 1.34 -0.33 -0.02; Rh(s) -2.76 2.01 0.08; Rh(s) -1.40 4.33 0.07"}}, "notes": ["Whatever has over nine atoms other than H is in a wider cell than the rest. Each energy is taken against its own cell's clean slab."], "notes_on_the_results": {"doubts": ["Rh(CH2CHCHCH2)(Cp)* has a ring that lies on the slab, and holds its Rh by only one carbon, so it's well on the way to splitting."]}, "run_times": ["a search for a fragment's poses with the learned potential PET-MAD (121 atoms): 1,165 s on 16 vCPUs (AMD EPYC).", "a search for a step's saddles with the learned potential PET-MAD (122 atoms): 6,148 s on 16 vCPUs (Intel Xeon).", "rev-vdW-DF2 search for a saddle and its ends in our DFT code, with the learned potential PET-MAD choosing the steps (122 atoms): 5,103 s on 16 vCPUs (Intel Xeon).", "rev-vdW-DF2 relaxation of a slab in our DFT code (100 atoms): 59 s on 16 vCPUs (AMD EPYC).", "rev-vdW-DF2 single point on a slab in our DFT code, with a search for lower electronic states, 3 runs (100 to 122 atoms): 37 to 1,058 s each on 16 vCPUs (AMD EPYC).", "r²SCAN+rVV10 single point on a slab in our DFT code, with a search for lower electronic states, 2 runs (100 to 122 atoms): 352 to 377 s each on 16 vCPUs (AMD EPYC).", "optB88-vdW single point on a slab in our DFT code, with a search for lower electronic states, 2 runs (100 to 122 atoms): 75 to 156 s each on 16 vCPUs (AMD EPYC).", "RPBE single point on a slab in our DFT code, with a search for lower electronic states, 2 runs (100 to 122 atoms): 57 to 97 s each on 16 vCPUs (AMD EPYC).", "searches for saddles and their ends with a learned potential, and not DFT (122 atoms): 33 s on one shared H100.", "rev-vdW-DF2 force constants of an adsorbate by finite differences in our DFT code, 4 runs (122 atoms): 978 to 3,089 s each on 16 vCPUs (AMD EPYC, Intel Xeon)."]}